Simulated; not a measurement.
{"step": "Cu(acac)2* → Cu(acac)* + acac*", "covered_by": "CH3CH(CH2)CH3*, 5 in the cell, or 2.7 a nm²", "abbreviations": {"CH3CH(CH2)CH3": "isobutyl, C4H9", "acac": "acetylacetonate, C5H7O2"}, "face": "θ-CuAl₂(001)", "about": "Part of a network of reactions for the thermal atomic layer deposition of CuAl2 on itself. The slab was cut from the crystal at rev-vdW-DF2's lattice (a = 6.044, c = 4.870 Å), and is 7.1 Å thick, with its lowest 55% of atoms held and Al outermost. In rev-vdW-DF2 it had the lowest surface energy of 29 endings of 9 low-index faces that aren't polar, each in its smallest cell, at chemical potentials midway between those of the film's equilibria with its two neighbouring solids. In rev-vdW-DF2's tests of this slab with Cl, CO and an adatom, a finer k-mesh than the energies' moved an energy of adsorption by up to 0.07 eV (5.8%), a wider cell (where the site was the same) by 0.02 eV (1.8%), and more held layers by 0.10 eV (8.0%), where the percentages are of those energies' mean size. The film is taken to be this form of the crystal, though it may grow in another, or be amorphous.", "method": "Plane-wave PAW DFT in our DFT code. rev-vdW-DF2 made the structures and vibrations, from starts that learned potentials proposed, and r²SCAN+rVV10, optB88-vdW and RPBE are single points on those structures. optB88-vdW is close kin to rev-vdW-DF2, so their agreement shows little. RPBE has no dispersion, so it binds large fragments too weakly, to the slab and to each other. A star marks what is adsorbed. Energies are electronic, with no zero-point energy unless they say so. PET-MAD ran with D3 dispersion. The slab is Al80Cu30, with its lowest 60 atoms held, in a cell of 1.83 nm² by 25 Å, with a dipole correction. Its k-mesh is 2×2 shifted for structures and 3×3 for energies, which are extrapolated from a Gaussian smearing of 0.2 eV. Each energy had a search for lower electronic states. rev-vdW-DF2's also tested for a magnet, and the other methods have spin only where it found one. In a bond or a structure the slab's atoms are marked (s) and the layer's (l), and z is from the slab's highest atom under the layer alone. Atoms count as bonded within 1.22 times the sum of their covalent radii plus 0.1 Å, and hollows of different stacking aren't told apart. Wavenumbers are with the slab held still, so by the reduced mass the stretch of a bond to one of its atoms is too low, by up to about half where that atom is much the lighter. The layer is held still too, so the stretch of a heavy atom's bond to one of its light atoms can be several times too low. The layer's copies are spectators, and whatever the equation names is added to them. Every structure has that same count, which stay whole on the slab but are arranged anew, and its energy is taken against the layer alone, as its own search arranged it, which needn't be the lowest way. What is added can squeeze the spectators into the rest of a small cell, which can cost more than on a wide face at this coverage. Only a metal atom that is added, bare or in a complex, may bond to spectators, and not if one of its ligands is their like. Any other bond to one counts as another species, and so as another step. Whether such a layer would form, or last at a process's temperature, isn't tested here. Each reactant and product is at its lowest found, in a cell of its own with the whole layer. But Cu(acac)2* was sought by landing the free molecule, so a lower form may lie behind a barrier. A path may pass through such a form, and the values still count from the given one.", "the_layer_alone_in_rev-vdW-DF2": {"copies_by_their_bonds": {"C to 1 Al": 5}}, "search": "The learned potential PET-MAD began 32 scans, tried tops in 112 further arrangements of the spectators, and refined the lowest. DFT tried 3 of its lowest paths, and a lower one may exist. Moves between sites, of the spectators too, are taken to be faster than the step.", "known_errors": ["Against 15 barriers of small molecules on Ru, Rh, Ir and NiAl, derived from measurements (three are those of functionals that match molecular beams, one of them RPBE), the mean absolute error was 0.41 eV (46% of the mean size) in rev-vdW-DF2, 0.50 (55%) in r²SCAN+rVV10, 0.35 (39%) in optB88-vdW and 0.16 (18%) in RPBE. On average rev-vdW-DF2 put the 7 from the gas 0.56 eV (77%) too low, the 5 splittings on the surface 0.29 eV (31%) too low and the 3 recombinations 0.28 eV (22%) too high. In rev-vdW-DF2, 29 differences between them of over 0.2 eV (0.87 on average) were 58% off, and 86% had the right sign. So rev-vdW-DF2 missed our pass mark (0.2 eV and 25%, with differences under 50% off and 85% right in sign). RPBE met it. Trends between faces are barely tested. No measured case had a halogen, a precursor or a large ligand, or was on Mo or a silicide.", "In all 26 whole reactions that were checked against tabulated enthalpies (of metal halides, carbonyls and RuO₄), all four methods put the way from the gaseous precursor to the film too far uphill, by a mean 1.6 to 1.9 eV a molecule (47% to 57% of the mean size). Their spread doesn't show this error, and how it's shared among the steps is unknown.", "That check is of clean faces. Among spectators only two values were checked, water's binding among O on Ru and CO's barrier to burning among O on Rh (with 0.44 of a layer, against the measured 0.5), and the mean absolute error was 0.18 eV (20% of the mean size) in rev-vdW-DF2, 0.33 (37%) in r²SCAN+rVV10, 0.18 (21%) in optB88-vdW and 0.27 (30%) in RPBE. These are too few for a pass.", "A lower arrangement may exist. A fragment that is no step's reactant has seldom had such a start.", "Of 161 random states and tops on covered faces, a search twice as long from another seed found one lower by over 0.1 eV for 29 (18%), by 1.12 eV at most, and only a higher one for 25. It found one for 1 of the 2 that had none.", "In 14 random cases with no spin in the narrower cells, VASP's r²SCAN+rVV10 gave the saddles' heights over their two ends within 0.008 eV of this program's on average (1.0% of their mean size), and 0.04 eV at worst."], "outcome": "The top is a saddle that was converged on DFT's forces, with a negative curvature along its mode. DFT relaxations from its two sides gave the structures before and after it. Those could stop at 0.05 eV/Å, so either may be a shelf and no true minimum.", "top_above_the_reactants_eV": {"covered": {"rev-vdW-DF2": 0.38, "r²SCAN+rVV10": 0.48, "optB88-vdW": 0.33, "RPBE": 0.22, "range": "0.26 eV, 74% of their mean size (0.15 eV without RPBE)"}, "clean": {"rev-vdW-DF2": 0.43, "r²SCAN+rVV10": 0.55, "optB88-vdW": 0.45, "RPBE": 0.27}}, "top_above_the_free_molecule_eV": {"covered": {"rev-vdW-DF2": -4.03, "r²SCAN+rVV10": -4.14, "optB88-vdW": -4.58, "RPBE": -0.14, "range": "4.44 eV, 138% of their mean size (0.55 eV without RPBE)", "signs": "agree"}, "clean": {"rev-vdW-DF2": -4.19, "r²SCAN+rVV10": -4.18, "optB88-vdW": -4.51, "RPBE": -1.93}}, "rise_of_the_top_from_the_clean_face_eV": {"rev-vdW-DF2": 0.16, "r²SCAN+rVV10": 0.04, "optB88-vdW": -0.07, "RPBE": 1.79, "range": "1.86 eV, 361% of their mean size (0.23 eV without RPBE)", "signs": "differ"}, "entrance": "PET-MAD pressed the molecule through the layer onto the slab and lifted it off in several ways, and DFT relaxed only the highest point of the lowest one or two, with the height of its centre held and springs that keep its bonds from stretching far, which can raise it. A point whose layer then moved by over 0.8 Å is passed over, so the easiest way in may be lower. It lay 7.0 Å from the slab, and at -0.09 eV against the free molecule in rev-vdW-DF2. So no clear barrier over the gas was seen, but the potential may hide one further in. The layer moved by up to 0.5 Å in that relaxation, so a point further in may lie higher.", "rates": {"about": "By transition-state theory, at kT/h over the highest in free energy of the top and the two sides, with no tunnelling, diffusion or count of equivalent paths. Where two fragments meet, a constant is per site, and is to be multiplied by both coverages. The adsorbate's atoms vibrate harmonically on a rigid slab, with imaginary modes and those under 50 cm⁻¹ raised to that, which understates the entropy of what is loosely bound. They leave out the layer's own vibrations and the entropy of its arrangements. The products apart have no energy here, so no rise to them is counted.", "°C": [200, 300, 400], "forward": {"rev-vdW-DF2_zero_point_change_to_the_top_eV": -0.01, "rev-vdW-DF2_prefactor_over_the_top_at_300_°C_per_s": "5.3e+12", "log10_rate_constant_per_s": {"rev-vdW-DF2": [8.8, 9.5, 10.0], "r²SCAN+rVV10": [7.7, 8.6, 9.2], "optB88-vdW": [9.3, 9.9, 10.3], "RPBE": [10.4, 10.9, 11.1], "range": [2.7, 2.3, 1.9], "range_without_RPBE": [1.6, 1.3, 1.1]}}, "from_the_gas": {"about": "Of an ideal gas that is trapped at every collision, and then either leaves or takes this step, on 15 sites a nm². It assumes a free way to where the path begins, which may be a ready hole in the layer, so the real chance may be orders of magnitude lower.", "collisions_per_site_and_s_at_10_Pa": [5000.0, 4500.0, 4200.0], "log10_chance_per_collision_if_the_way_in_is_free": {"rev-vdW-DF2": [0.0, 0.0, 0.0], "r²SCAN+rVV10": [0.0, 0.0, 0.0], "optB88-vdW": [0.0, 0.0, 0.0], "RPBE": [-7.3, -7.5, -7.6], "range": [7.3, 7.5, 7.6], "range_without_RPBE": [0.0, 0.0, 0.0]}}}, "in_rev-vdW-DF2": {"apart": {"Cu(acac)2*": "Cu to 4 Al and 1 Cu; C to 1 Al; O to 2 Al; O to 1 Al (×3)"}, "along_the_path": {"before": {"eV_against_the_top_on_the_structures_mesh": -0.38, "parting_Cu1–O15_Å": 2.08, "bonded": "Cu to 4 Al and 1 Cu; C to 1 Al; O to 2 Al; O to 1 Al (×3)"}, "top": {"eV_against_the_top_on_the_structures_mesh": 0.0, "parting_Cu1–O15_Å": 3.4, "bonded": "Cu to 3 Al and 1 Cu; C to 1 Al; O to 2 Al; O to 1 Al (×3)"}, "after": {"eV_against_the_top_on_the_structures_mesh": -0.34, "parting_Cu1–O15_Å": 4.69, "bonded": "Cu to 4 Al and 2 Cu; C to 1 Al; O to 2 Al; O to 1 Al (×3)"}}, "at_the_top": {"bonds_to_the_slab_Å": {"Cu1–Al(s)": [2.28, 2.48, 2.98], "Cu1–Cu(s)": [2.46], "C6–Al(s)": [2.14], "O7–Al(s)": [1.83, 1.89], "O15–Al(s)": [1.79], "O21–Al(s)": [1.81], "O29–Al(s)": [1.93]}, "own_bonds_Å": {"C2–C6": 1.52, "C6–O7": 1.53, "C6–C8": 1.49, "C8–C10": 1.35, "C10–C11": 1.5, "C10–O15": 1.35, "C16–C20": 1.49, "C20–O21": 1.28, "C20–C22": 1.41, "C22–C24": 1.39, "C24–C25": 1.49, "Cu1–O29": 2.04, "C24–O29": 1.32}, "bader_charge_e": -3.8, "bader_charges_e": {"Cu1": -0.3, "C2": 0.01, "C6": -0.2, "O7": -1.43, "C8": -0.06, "C10": 0.56, "C11": 0.03, "O15": -1.36, "C16": 0.0, "C20": 0.76, "O21": -1.36, "C22": -0.03, "C24": 0.65, "C25": 0.02, "O29": -1.32}, "work_function_eV": {"the_layer_alone": 4.11, "with_it": 3.68}, "wavenumbers_cm-1": "22i 50 73 79 88 98 110 121 125 137 145 158 161 180 186 203 208 229 240 246 260 268 274 296 330 363 421 438 485 491 508 535 557 588 614 621 638 701 756 805 892 914 944 947 990 991 1005 1008 1008 1009 1018 1044 1145 1175 1186 1252 1318 1330 1336 1340 1348 1353 1396 1408 1410 1415 1416 1426 1427 1431 1465 1530 1614 2902 2915 2924 2945 2967 2969 2995 2998 3037 3045 3050 3055 3071 3103", "to_the_nearest_spectators_Å": ["H3–H(l) 2.09", "H18–H(l) 2.17", "Cu1–H(l) 2.59"], "structure_Å": "Cu1 0.00 0.00 0.68; C2 -4.31 -3.07 2.12; H3 -4.71 -3.73 2.91; H4 -5.11 -2.91 1.39; H5 -4.05 -2.11 2.59; C6 -3.05 -3.69 1.51; O7 -2.50 -2.60 0.59; C8 -2.10 -3.93 2.63; H9 -2.57 -4.25 3.57; C10 -0.77 -3.68 2.65; C11 0.07 -3.78 3.89; H12 -0.52 -4.09 4.76; H13 0.52 -2.80 4.11; H14 0.89 -4.50 3.74; O15 -0.08 -3.28 1.56; C16 3.72 -2.91 3.07; H17 4.63 -3.01 2.45; H18 3.17 -3.86 2.98; H19 4.01 -2.75 4.11; C20 2.89 -1.80 2.52; O21 2.45 -1.91 1.32; C22 2.62 -0.64 3.29; H23 2.96 -0.65 4.32; C24 2.04 0.54 2.84; C25 1.87 1.70 3.76; H26 0.80 1.96 3.83; H27 2.37 2.58 3.32; H28 2.27 1.52 4.76; O29 1.65 0.77 1.60; Cu(s) 0.33 -1.26 -1.41; Al(s) -1.71 0.21 -0.82; Al(s) 2.18 0.72 -0.26; Al(s) -0.61 2.66 -0.52; Al(s) -3.32 -5.11 -0.05; Al(s) -3.66 -2.10 -0.74; Al(s) -0.78 -3.05 -0.06; Al(s) 2.22 -2.71 -0.28; H(l) -5.53 -4.83 4.48; H(l) 3.27 -5.81 2.05; H(l) -2.29 -0.25 1.87"}}, "notes": ["On the clean face, the Cu–O distance is already 2.24 Å in the minimum before the saddle, which is past what counts as a bond. "], "doubts": ["Some of these results are doubtful; see the notes after them."], "notes_on_the_results": {"doubts": ["Cu(acac)2*, with the layer, moves an atom of the slab by about 0.76 Å, so it doesn't simply lie on the face as that was cut.", "On PET-MAD 7 of 56 starts of Cu(acac)2* broke up, so it may split where it reaches the slab, as most of those starts put it in a ready hole in the layer. Its state is only the lowest that stayed whole.", "Cu(acac)2* on the clean face moves an atom of the slab by 0.89 Å, so it doesn't simply lie on the face as that was cut.", "On PET-MAD 29 of 64 starts of Cu(acac)2* on the clean face broke up, so it may split as it lands. Its state is only the lowest that stayed whole.", "The top, with the layer, moves an atom of the slab by about 0.79 Å, so it doesn't simply lie on the face as that was cut.", "The clean face's top moves an atom of the slab by 0.88 Å, so it doesn't simply lie on the face as that was cut."]}, "run_times": ["a search for a fragment's layers with the learned potential PET-MAD (266 atoms): 10,090 s on 16 vCPUs (AMD EPYC).", "anneals by molecular dynamics, and relaxations with a learned potential, and not DFT (175 atoms): 129 s on one shared H100.", "relaxations with a learned potential, and not DFT (175 atoms): 1 s on one shared H100.", "rev-vdW-DF2 relaxation of a slab in our DFT code, 5 runs (175 atoms): 218 to 525 s each on 16 vCPUs (AMD EPYC, Intel Xeon).", "rev-vdW-DF2 single point on a slab in our DFT code, with a search for lower electronic states, 3 runs (175 atoms): 139 to 397 s each on 16 vCPUs (AMD EPYC, Intel Xeon).", "a search for a fragment's poses with the learned potential PET-MAD (139 atoms): 1,261 s on 16 vCPUs (AMD EPYC).", "a search for a step's saddles with the learned potential PET-MAD, 2 runs (139 to 204 atoms): 2,091 to 6,940 s each on 16 vCPUs (AMD EPYC).", "a search for a fragment's poses among spectators with the learned potential PET-MAD (204 atoms): 5,554 s on 16 vCPUs (Intel Xeon).", "rev-vdW-DF2 search for a saddle and its ends in our DFT code, with the learned potential PET-MAD choosing the steps (204 atoms): 3,000 s on 16 vCPUs (AMD EPYC).", "r²SCAN+rVV10 single point on a slab in our DFT code, with a search for lower electronic states (175 atoms): 445 s on 16 vCPUs (Intel Xeon).", "optB88-vdW single point on a slab in our DFT code, with a search for lower electronic states (175 atoms): 298 s on 16 vCPUs (Intel Xeon).", "RPBE single point on a slab in our DFT code, with a search for lower electronic states (175 atoms): 333 s on 16 vCPUs (Intel Xeon).", "rev-vdW-DF2 single point on a slab in our DFT code, with a search for lower electronic states (204 atoms): 472 s on 32 vCPUs (Intel Xeon).", "r²SCAN+rVV10 single point on a slab in our DFT code, with a search for lower electronic states (204 atoms): 673 s on 32 vCPUs (Intel Xeon).", "optB88-vdW single point on a slab in our DFT code, with a search for lower electronic states (204 atoms): 61 s on 32 vCPUs (AMD EPYC).", "RPBE single point on a slab in our DFT code, with a search for lower electronic states (204 atoms): 133 s on 32 vCPUs (Intel Xeon).", "rev-vdW-DF2 force constants of an adsorbate by finite differences in our DFT code, 5 runs (204 atoms): 699 to 3,250 s each on 16 vCPUs (AMD EPYC, Intel Xeon)."]}